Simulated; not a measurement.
{"formula": "TiFeCoGe", "space_group": "F-43m", "property": "optical response and colour of a metal", "method": {"name": "r²SCAN", "program": "dft", "known_error": "In our tests on 21 metals, its reflectance near 633 nm missed the measured one by 4 percentage points in the median, but by 19 to 28 in copper, TiN and AuAl₂, and in an earlier test by 38 in VN."}, "notes": ["The spectrum is that of independent particles, without local fields or spin–orbit coupling. The free electrons' damping isn't calculated, but taken as 0.1 eV. The transitions between bands are smeared by 0.1 eV, and their lifetimes, which would smooth peaks and dips, are left out.", "A reflectance is a flat surface's at normal incidence, and the colour is that of its mirror reflection in daylight. They and ε are means over polarisations. The film is free-standing and has that mean ε, and the sunlight is AM1.5G. The sphere is far smaller than the wavelength, and a value for a range is a mean over photon energy. The dip is the lowest clear local minimum from 390 to 750 nm, and its place is only rough.", "These are the figures of the magnetic order that is given, and can change much with that order. The plasma energy and colour can be far off if the moments are false. Its magnetic order, with its orbitals, has less symmetry than the structure, and so adds to any difference between polarisations. Domains, or warmth, would average that part out.", "The lowest plasmon is taken as the first energy at which ε₁ rises through zero with an ε₂ under 2, or under 5 if that zero is sharp. The strongest peak of energy loss can lie far higher. Over 8 eV ε₁ often grazes zero, so the plasmon can be many eV wide, and another zero could have counted. Its energy hasn't been tested against measurement.", "The remaining notes are on the crystal's structure and ground state.", "r²SCAN puts the magnetic metals Cr, Fe and Co too low in energy beside many of their compounds, so one that has been made can seem unstable, most of all where that element is among its competing phases.", "r²SCAN can give a metal moments that are too large, or that the real one lacks, and can choose the wrong order."], "caution": "The crystal's structure or ground state is in some doubt; see the notes after the results.", "values": {"unscreened_plasma_energy_of_free_electrons_eV": 3.61, "polarisation_of_plasmon_and_onset": "in the direction in which the crystal conducts best", "lowest_plasmon_eV": 20.64, "interband_onset_eV": null, "reflectance_percent": {"450 nm": 52, "550 nm": 49, "633 nm": 46, "650 nm": 46}, "permittivity_at_633_nm": {"ε1": 16, "ε2": 17}, "dip_in_reflectance": {"wavelength_nm": 660, "reflectance_percent": 46}, "interband_ε2": {"0.5 eV": 13, "0.75 eV": 16, "1 eV": 18, "1.25 eV": 17, "1.5 eV": 17, "2 eV": 17, "3 eV": 27, "5 eV": 11}, "colour_CIELAB": {"L*": 75, "a*": 0, "b*": -3, "C*": 3}, "sunlight_absorbed_by_an_opaque_piece_percent": 50, "daylight_through_a_10_nm_film_percent": 20, "width_of_hyperbolic_range_eV": null, "absorption_of_a_small_sphere_in_water_um2_per_um3": {"400 to 700 nm": 7.5, "700 to 1350 nm": 4.5}, "mean_interband_ε2_from_800_to_2500_nm": 16}, "structure": {"cell": {"a": 5.806}, "sites": [["Ti", "4a", 0, 0, 0], ["Fe", "4c", 0.25, 0.25, 0.25], ["Co", "4d", 0.75, 0.75, 0.75], ["Ge", "4b", 0.5, 0.5, 0.5]], "relaxed_in": "r²SCAN", "starting_structure": "a calculated one from the Materials Project"}, "ground_state": {"method": "r²SCAN", "program": "dft", "energy_above_hull_meV_per_atom": 82, "magnetic_order": "antiferromagnetic"}, "notes_on_the_results": {"notes": ["The free electrons' plasma energy is 3.61 eV (4.3 at 7° from b, 4.3 nearly perpendicular to the bc plane and 1.2 along c). The plasmon is given for light polarised in the direction in which the crystal conducts best. That polarisation's ε₁ first rises through zero at 0.81 eV, but with an ε₂ of 23 that is too damped to count as a plasmon. The lowest zero that is sharp, or has little loss, is the plasmon at 20.64 eV.", "Up to 8 eV, the mean ε₂ of the transitions between bands has a local peak of 27 at 3.0 eV. For light polarised in the direction in which the crystal conducts best, the ε₂ of the transitions between bands is already over 1 at 0.3 eV, the lowest energy that is looked at, so no onset is given. A clear window, in which it stays under 1 just above the plasmon, is looked for only where the plasmon lies under 5 eV.", "At 633 nm, depending on the polarisation, the reflectance runs from 44 to 50%, a contrast of 6 points.", "The absorption of a small sphere of it in water has no strong, clear peak between 0.5 and 5 eV, but rises to 48 μm² per μm³ by 5 eV. The sphere's plasmon needs ε₁ near −3.5 and a small ε₂.", "From 0.3 eV, the lowest energy that is looked at, to 0.59 eV the crystal is hyperbolic: ε₁ is negative for one polarisation and positive for another, and in both larger in size than ε₂. The loss matters least at 0.42 eV, where ε is −77 + 41i along a and 23 + 12i along c. Its upper end is set by the negative ε₁, and just beyond it ε is −22 + 23i along a.", "The order of its spins splits polarisations that the structure makes alike, so its contrast between polarisations and any hyperbolic range may owe something to that order, and aren't given as values.", "The remaining notes are on the crystal's structure and ground state.", "In its magnetic order, a distortion strains the crystal by up to 2.8%, which is averaged out in the structure that is given."]}, "run_times": {"this_property": ["r²SCAN single point with independent-particle optics (8 atoms, 864 k-points, 122 bands, k·p interpolation between the k-points, spin-polarised): 4.3 min on 4 vCPUs (AMD EPYC)."]}}